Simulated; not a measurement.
{"formula": "KMnSbI6", "space_group": "P312", "property": "effective masses", "method": {"name": "r²SCAN+U+rVV10 without spin–orbit coupling or phonons, as the bare bands' conductivity masses, averaged over each edge's carriers at 300 K", "program": "The DFT code and BoltzTraP2 26.3.1"}, "notes": ["A carrier's mass is the harmonic mean over directions.", "The distance to the next band is the least at one k-point, among the states within 0.1 eV of the edge.", "The masses are averaged over magnetic domains.", "Spin–orbit coupling on its heavy atoms can change the masses markedly.", "The moments are held in their order, which a real crystal may have lost at 300 K. Another order, even of nearly the same energy, can halve or double a heavy mass.", "These masses can depend strongly on the U, and with the same U two codes differed by a quarter in one of our tests. Real carriers in such a crystal may hop as small polarons, which are left out.", "The remaining notes are on the crystal's structure and ground state.", "In our tests on five chlorides and bromides, the gap in r²SCAN with a U was up to 1.5 eV too narrow.", "With spin–orbit coupling a gap in r²SCAN+U+rVV10 is usually too narrow, so it needn't be nearer the real one than the gap without.", "r²SCAN+U+rVV10 can choose the wrong magnetic order, or give one to a crystal that really has none."], "caution": "Some of these results are doubtful; see the notes after them.", "values": {"electron_mass_mₑ": 1.1, "electron_masses_by_direction_mₑ": {"in the ab plane": 1.2, "along c": 0.81}, "electron_density_of_states_mass_mₑ": 2.1, "effective_density_of_conduction_states_at_300_K_per_cm3": 7.7e+19, "distance_to_the_next_conduction_band_of_its_spin_eV": 0.0, "hole_mass_mₑ": 4.6, "hole_masses_by_direction_mₑ": {"in the ab plane": 5.3, "along c": 3.7}, "hole_density_of_states_mass_mₑ": 10, "effective_density_of_valence_states_at_300_K_per_cm3": 8.3e+20, "distance_to_the_next_valence_band_of_its_spin_eV": 0.0}, "structure": {"cell": {"a": 7.625, "c": 7.42}, "sites": [["K", "1a", 0, 0, 0], ["Mn", "1d", "1/3", "2/3", 0.5], ["Sb", "1f", "2/3", "1/3", 0.5], ["I", "6l", 0.0114, 0.3729, 0.7316]], "relaxed_in": "r²SCAN+U+rVV10 (U = 1.7 eV on Mn)", "starting_structure": "a calculated one from the Alexandria database"}, "ground_state": {"method": "r²SCAN+U+rVV10", "program": "dft", "energy_above_hull_meV_per_atom": 37, "magnetic_order": "antiferromagnetic"}, "notes_on_the_results": {"notes": ["The magnetic cell is twice as large as the crystal's primitive cell. That folds the bands, so the next band can be the same one, brought from another wavevector.", "The remaining notes are on the crystal's structure and ground state.", "The spins lie 7.4 Å or more apart and hardly couple, so they would be paramagnetic at all but the lowest temperatures.", "The ground state's band edges weren't searched for again with spin–orbit coupling, so its gap with that may be too wide."], "on_the_method": {"known_error": "We have no test on magnets or on bands as narrow as its holes', whose masses depend strongly on the functional and the U, and whose real carriers often hop as small polarons."}}, "run_times": {"this_property": ["r²SCAN+U+rVV10 single point with band energies, 6 runs (18 atoms, 96 k-points, spin-polarised): from 34 s (bands at 2 k-points) to 12 min (bands at 320 k-points) on 16 vCPUs, summing to 38 min.", "BoltzTraP2, band interpolation and Boltzmann transport (18 atoms, 26 bands, 470 irreducible k-points): 6 s on 4 vCPUs (AMD EPYC).", "Together these used 10 vCPU-hours."]}}